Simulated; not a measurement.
{"formula": "Hf6PdAs2", "space_group": "P-62m", "property": "relaxed structure and formation energy", "method": {"name": "r²SCAN", "program": "dft", "known_error": "On compounds other than oxides and halides in our tests, it missed measured formation enthalpies by 0.06 eV per atom and volumes by 1.6% on average. Its competing phases and elements may have used any of our builds. Put on one zero, their energies agreed within 0.13 meV per atom in nine of ten, but about one magnetic run in fifty ended in another state."}, "notes": ["A learned potential took the relaxation's first steps, and DFT finished it. No distortion of lower symmetry was looked for, except any that an order of spins or orbitals brings, so the crystal may be unstable against one.", "The values with spin–orbit coupling rest on a further run, with no atom moved. All the others leave it out.", "The hull is built from a list of measured and predicted phases of these elements, in the same method. Most of those were relaxed by a learned potential and then loosely by DFT, which in a few left the potential's cell as it was.", "In our tests the cohesive energies of 22 transition metals missed by 0.4 eV per atom on average, and a compound carries its elements' errors in proportion.", "The states at the Fermi level are averaged over about 0.1 eV.", "A label such as Hf1 counts that element's sites, in the structure's order.", "The formation energy is relative to hcp Hf, fcc Pd (ferromagnetic in r²SCAN, unlike the real metal; the moments lower that metal by about 10 meV per Pd atom) and black As (not its usual form).", "Our list of phases has no other structure of this formula, so none was compared."], "structure": {"cell": {"a": 7.5, "c": 3.581}, "sites": [["Hf", "3f", 0.4103, 0, 0], ["Hf", "3g", 0.7415, 0, 0.5], ["Pd", "1a", 0, 0, 0], ["As", "2d", "1/3", "2/3", 0.5]], "relaxed_in": "r²SCAN", "before_relaxation": {"source": "a calculated one from the Alexandria database", "space_group": "P-62m", "cell": {"a": 7.54, "c": 3.585}, "sites": [["Hf", "3f", 0.41, 0, 0], ["Hf", "3g", 0.7406, 0, 0.5], ["Pd", "1a", 0, 0, 0], ["As", "2d", "1/3", "2/3", 0.5]]}}, "values": {"formation_energy_eV_per_atom": -0.726, "energy_above_hull_meV_per_atom": 48, "cohesive_energy_eV_per_atom": 6.06, "band_gap_eV": 0.0, "states_at_fermi_level_per_eV_per_atom": 0.55, "unenhanced_sommerfeld_coefficient_mJ_per_K2_per_mol_of_atoms": 1.29, "density_g_per_cm3": 12.64, "volume_Å3_per_atom": 19.38, "magnetic_order": "none", "formation_energy_with_spin_orbit_eV_per_atom": -0.728, "band_gap_with_spin_orbit_eV": 0.0, "states_at_fermi_level_with_spin_orbit_per_eV_per_atom": 0.54, "dimensions_of_bonding": 3, "is_polar": false, "nearest_neighbours_Å": {"Hf–Pd": 2.64, "Hf–As": 2.82}, "neighbours": {"Hf1": "4 As at 2.89 Å, 8 Hf (2 at 3.06, 4 at 3.24 and 2 at 3.58 Å) and 1 Pd at 3.08 Å", "Hf2": "2 Pd at 2.64 Å, 2 As at 2.82 Å and 10 Hf at 3.06 to 3.58 Å", "Pd": "9 Hf (6 at 2.64 and 3 at 3.08 Å)", "As": "9 Hf (3 at 2.82 and 6 at 2.89 Å)"}, "shortest_distances_of_other_pairs_Å": {"Pd–Pd": 3.58}, "lowest_mixture_of_other_formulas": [{"formula": "Hf2As", "space_group": "Pnnm", "share_of_atoms": 0.667, "formation_energy_eV_per_atom": -0.904, "structure_is_from": "the Materials Project"}, {"formula": "Hf2Pd", "space_group": "I4/mmm", "share_of_atoms": 0.333, "formation_energy_eV_per_atom": -0.514, "structure_is_from": "the Materials Project"}], "energy_above_that_mixture_meV_per_atom": 48}, "notes_on_the_results": {"notes": ["Through its 4 As, Hf1 shares edges with 8 Hf, and corners with 16 Hf (Hf–As–Hf 69 to 142°). Through its 2 As, Hf2 shares edges with 2 Hf, and corners with 12 Hf (Hf–As–Hf 69 to 142°). That count leaves out Pd.", "No lower state came from starting with parallel spins."]}, "run_times": {"relaxation_and_ground_state": ["The learned potential PET-MAD, first guess at the structure, which DFT may not use (9 atoms): 13 s on 4 vCPUs (AMD EPYC).", "r²SCAN single point, 5 runs (9 atoms): from 26 s (250 k-points, light settings) to 55 s (250 k-points, spin-polarised, light settings) on 4 vCPUs (Intel Xeon), summing to 3.6 min.", "r²SCAN relaxation (9 atoms, 250 k-points, 6 steps): 58 s on 4 vCPUs (Intel Xeon).", "r²SCAN relaxation (9 atoms, 686 k-points, 4 steps): 33 s on 16 vCPUs (Intel Xeon).", "r²SCAN single point with band energies (9 atoms, 297 k-points, bands at 132 k-points): 23 s on 16 vCPUs (Intel Xeon).", "r²SCAN single point with density of states (9 atoms, 128 k-points, 1,024-point k-mesh for the density of states): 38 s on 4 vCPUs (Intel Xeon).", "r²SCAN+SOC single point with density of states (9 atoms, 128 k-points, 1,024-point k-mesh for the density of states): 58 s on 16 vCPUs (Intel Xeon).", "Together these used 52 vCPU-minutes."]}}